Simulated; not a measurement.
{"formula": "Na2SrSn4", "space_group": "C2/c", "property": "Bader charges", "method": {"name": "r²SCAN, with Bader's analysis of the density", "program": "our DFT code", "known_error": "In our tests on over 100 crystals, our DFT code's and VASP's mean charges of an element differed by 0.01 e in the median, and by about 0.3 e at most, in perchlorates, where our DFT code's match a calculation with all the electrons."}, "notes": ["A Bader charge is not an oxidation state: in a salt it's usually smaller, and in an alloy it also counts how the atoms share the space.", "Our own script averages the atoms' charges, and gives any maximum of the density on a bond between two like atoms of a non-metal or metalloid to those atoms.", "Electrons between the atoms, as in an electride, count as an atom's unless the density has a maximum there.", "The values leave out spin–orbit coupling."], "values": {"mean_charges_e": {"Na": 0.8, "Sr": 1.39, "Sn": -0.75}, "mean_basin_volumes_Å3": {"Na": 11.1, "Sr": 21.8, "Sn": 42.0}}, "structure": {"cell": {"a": 18.993, "b": 6.765, "c": 6.62, "beta": 94.23}, "sites": [["Na", "8f", 0.2011, 0.0988, 0.1988], ["Sr", "4e", 0, 0.2743, 0.25], ["Sn", "8f", 0.0779, 0.7909, 0.2728], ["Sn", "8f", 0.1534, 0.48, 0.5144]], "relaxed_in": "r²SCAN", "starting_structure": "a measured one from the Crystallography Open Database"}, "ground_state": {"method": "r²SCAN", "program": "our DFT code", "energy_above_hull_meV_per_atom": 16, "magnetic_order": "none"}, "run_times": {"this_property": ["Our DFT code, r²SCAN single point with Bader charges (14 atoms, 216 k-points): 20 s on 16 vCPUs (AMD EPYC)."]}}